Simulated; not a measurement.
{"formula": "C10H24N2O4", "space_group": "C2/m", "property": "band gap under pressure", "method": {"name": "r²SCAN+rVV10, from cells of slightly less and more volume with the shape and atoms relaxed, at 0 K", "program": "dft", "known_error": "In our tests of r²SCAN on nine mostly stiff crystals without moments, the gap's dE/d ln V was on average 1.0 eV from the measured one and its dE/dP 7 meV per GPa, though a soft crystal's error per GPa can be many times that."}, "notes": ["Its molecules, chains or layers are only weakly bound to one another, so the modulus, and any slope per GPa, is rough.", "The remaining notes are on the crystal's structure and ground state.", "In a crystal of molecules, the gap in r²SCAN+rVV10 was typically 35 to 45% narrower than by G₀W₀ in our tests."], "caution": "Some of these results are doubtful; see the notes after them.", "values": {"gap_slope_with_pressure_meV_per_GPa": -31.0, "gap_slope_with_log_volume_eV": 0.31, "least_direct_gap_slope_with_log_volume_eV": 0.24, "hydrostatic_bulk_modulus_GPa": 10.1}, "structure": {"cell": {"a": 11.184, "b": 7.644, "c": 8.585, "beta": 113.65}, "sites": [["C", "4g", 0, 0.1023, 0], ["C", "4i", 0.2612, 0, 0.725], ["C", "4i", 0.388, 0, 0.6984], ["C", "8j", 0.181, 0.1639, 0.6511], ["H", "4i", 0.2141, 0, 0.9388], ["H", "4i", 0.3665, 0, 0.5627], ["H", "8j", 0.0538, 0.3839, 0.2444], ["H", "8j", 0.0929, 0.1653, 0.6763], ["H", "8j", 0.153, 0.167, 0.5139], ["H", "8j", 0.1495, 0.3873, 0.0329], ["H", "8j", 0.2373, 0.2817, 0.707], ["O", "8j", 0.0902, 0.1758, 0.9729], ["N", "4i", 0.2972, 0, 0.9136]], "relaxed_in": "r²SCAN+rVV10", "starting_structure": "a measured one from the Crystallography Open Database"}, "ground_state": {"method": "r²SCAN+rVV10", "program": "dft", "energy_above_hull_meV_per_atom": 57, "band_gap_eV": 4.06, "magnetic_order": "none"}, "notes_on_the_results": {"notes": ["With 2% less and more volume (steps of 0.02 in ln V), and the shape and atoms relaxed, the pressure changes by +0.22 and −0.18 GPa, which is a bulk modulus of 10.1 GPa. Each 1% of volume changes a by 0.16%, b by −0.06% and c by 0.78%, and the angles too.", "The r²SCAN+rVV10 gap changes by −7 meV when squeezed and by +6 meV when stretched, so dE/d ln V is 0.31 eV and dE/dP is −31.0 meV per GPa.", "The least direct gap changes by −5 meV when squeezed and by +5 meV when stretched, so its dE/d ln V is 0.24 eV and its dE/dP is −23.7 meV per GPa.", "In this method a strain lowers the structure's energy, so it is mechanically unstable, and these results are for it with its symmetry kept.", "A slope of under 1 eV in the volume is within the method's error, so even its sign is unsure.", "The remaining notes are on the crystal's structure and ground state.", "Its volume ends 8% smaller and its cell's c ends 8% shorter than in the measured structure from which it began. The calculation leaves out thermal and zero-point expansion."]}, "run_times": {"this_property": ["r²SCAN+rVV10 relaxation in a fixed cell, 7 runs (40 atoms, 147 k-points): from 15 s (1 step) to 39 s (6 steps) on 16 vCPUs (Intel Xeon), summing to 3.1 min.", "r²SCAN+rVV10 single point with band energies, 3 runs (40 atoms, bands at 40 k-points): from 7 s (36 k-points) to 10 s (30 k-points) on 16 vCPUs (Intel Xeon), summing to 24 s.", "Together these used 57 vCPU-minutes."]}}